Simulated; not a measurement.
{"formula": "ZnS", "space_group": "P6_3mc", "property": "relaxed structure and ground state", "method": {"name": "BLYP", "program": "dft", "in_general": "The crystal is relaxed with density functional theory in a plane-wave PAW code, using BLYP, a GGA functional, with spin. DFT starts from a learned potential's guess (PET-MAD or PET-OMat) where that lies near the starting structure, and from the starting structure too where the guess goes far. A few collinear magnetic orders are tried wherever a moment survives, and the relaxation keeps the starting symmetry unless such an order lowers it. All this is at 0 K, for perfectly ordered crystals, without zero-point energy, spin–orbit coupling, a Hubbard U or long-range dispersion forces."}, "structure": {"cell": {"a": 3.914, "c": 6.422}, "sites": [["Zn", "2b", "1/3", "2/3", 0], ["S", "2b", "1/3", "2/3", 0.3745]], "relaxed_in": "BLYP", "starting_structure": "a measured one from the Crystallography Open Database", "before_relaxation": {"space_group": "P6_3mc", "cell": {"a": 3.823, "c": 6.261}, "sites": [["Zn", "2b", "1/3", "2/3", 0], ["S", "2b", "1/3", "2/3", 0.3748]]}}, "values": {"volume_Å3_per_atom": 21.3, "density_g_per_cm3": 3.8, "formation_energy_eV_per_atom": -0.876, "band_gap_eV": 1.8, "least_direct_gap_eV": 1.8, "magnetic_order": "none"}, "measured": ["Measured at an unlisted temperature: a = 3.823 Å and c = 6.261 Å (Kisi and Elcombe, Acta Crystallographica C, 1989; COD 1100044). The relaxed volume is 7.5% larger. In the measured cell, the relaxed fractional coordinates put every atom within 0.01 Å of its measured place."], "notes_on_the_results": {"notes": ["Relaxed ZnS: space group P6_3mc, 4 atoms in the primitive cell, 21.30 Å³ per atom, 3.80 g/cm³", "Neighbours: Zn has 4 S (3 at 2.40 and 1 at 2.41 Å) [ZnS₄ tetrahedron]. S has 4 Zn (3 at 2.40 and 1 at 2.41 Å). The shortest Zn–Zn distance is 3.91 Å.", "Formation energy: −0.876 eV per atom, from hcp Zn (space group P6_3/mmc) and orthorhombic S₈ (space group Fddd).", "Magnetism: no moments survive from a start with parallel spins.", "Band gap (BLYP): 1.80 eV, direct, at Γ."]}, "run_times": {"this_calculation": ["BLYP single point, 2 runs (4 atoms): 6 s (600 k-points) and 8 s (144 k-points, spin-polarised) on 4 vCPUs (Intel Xeon).", "BLYP relaxation (4 atoms, 144 k-points, 6 steps): 29 s on 4 vCPUs (Intel Xeon).", "BLYP single point with band energies, 2 runs (4 atoms, 144 k-points): 3 s (bands at 3 k-points) and 9 s (bands at 88 k-points) on 4 vCPUs (Intel Xeon).", "Together these used 3.7 vCPU-minutes."]}}